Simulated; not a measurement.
{"formula": "LaPd2Sn", "space_group": "P6_3/mmc", "property": "plasma frequency and Fermi velocity", "method": {"name": "r²SCAN", "program": "The DFT code and BoltzTraP2 26.3.1", "known_error": "In our tests on 28 metals, its plasma frequencies missed the measured ones by 13% in the median and were mostly too high, most of all in the magnets Fe and FeSn, at 1.7 and 2.6 times the measured."}, "notes": ["BoltzTraP2 interpolated the bands from 640 irreducible k-points. The sums over the Fermi surface are at 300 K, without spin–orbit coupling. The plasma frequency is Drude's, unscreened. All electrons are taken to have one mean free path λ, which isn't calculated. Correlations that make electrons heavier are left out."], "caution": "The crystal's structure or ground state is in some doubt; see the notes after the results.", "values": {"plasma_frequency_eV": 4.94, "rms_fermi_velocity_1e5_m_per_s": 5.9, "resistivity_times_mean_free_path_1e-16_ohm_m2": 12.8, "lowest_plasma_frequency_eV": 4.08, "highest_plasma_frequency_eV": 5.32, "resistivity_times_mean_free_path_along_best_axis_1e-16_ohm_m2": 12.0, "resistivity_times_mean_free_path_along_worst_axis_1e-16_ohm_m2": 15.0}, "structure": {"cell": {"a": 4.65, "c": 9.502}, "sites": [["La", "2c", "1/3", "2/3", 0.25], ["Pd", "4f", "1/3", "2/3", 0.5712], ["Sn", "2a", 0, 0, 0]], "relaxed_in": "r²SCAN", "starting_structure": "a calculated one from the Alexandria database"}, "ground_state": {"method": "r²SCAN", "program": "dft", "energy_above_hull_meV_per_atom": 28, "magnetic_order": "none"}, "notes_on_the_results": {"notes": ["The plasma frequency is 5.32 eV in the ab plane and 4.08 along c, with a root mean square of 4.94. On their own k-mesh, these sums have 0.60 states per eV and atom at the Fermi level.", "The resistivity times λ is 12.0 × 10⁻¹⁶ Ω m² in the ab plane and 15.0 along c, with a harmonic mean of 12.8.", "The remaining notes are on the crystal's structure and ground state.", "The crystal lies 28 meV per atom above another structure of this formula, one from Alexandria in space group Pnma."]}, "run_times": {"this_property": ["r²SCAN single point with band energies, 2 runs (8 atoms, 324 k-points): 11 s (bands at 96 k-points) and 13 s (bands at 42 k-points) on 4 vCPUs (AMD EPYC).", "r²SCAN single point with band energies, 5 runs (8 atoms, 324 k-points): from 9 s (bands at 264 k-points) to 16 s (bands at 320 k-points) on 16 vCPUs (AMD EPYC), summing to 63 s.", "BoltzTraP2, band interpolation and Boltzmann transport, 4 runs (8 atoms, 7 bands): from 7 s (42 irreducible k-points) to 14 s (640 irreducible k-points) on 4 vCPUs (AMD EPYC), summing to 37 s.", "Together these used 21 vCPU-minutes."]}}